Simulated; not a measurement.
{"series": "XPS lines: A vacancy of O (3-fold in the interior), in a stack of monoclinic HfO₂(010) between TiN(001) electrodes, by its depth", "what_changes": "its depth. The atom with the hole differs too, as each member says", "about": "These values are gathered from the members' own records, and the series may have further members that aren't given here. A pair of members is compared in the methods that have both. The methods disagree on it if two put it in opposite orders, each by more than any stated margin, and it's otherwise too close to tell if one is within that margin. Signs are counted likewise. A percentage is null where the mean size is within the margin. Agreement between methods doesn't show that they're right.", "quantities": [{"quantity": "the change that the defect makes in an atom's Hf 4f binding energy, in eV", "methods_and_checks": ["XPS binding energies by ΔSCF in VASP 6.6.1, with plane waves to 420 eV and PAW potentials, in the meta-GGA r²SCAN, the meta-GGA LAK and the GGA PBEsol, each self-consistent. A binding energy is the total energy with one core electron taken from one atom, less the ground state's, with the atoms held. The valence electrons relax about the hole. The hole is spherical and has no spin, and the other core electrons are frozen, so there are no multiplets, spin–orbit splittings, satellites or widths. The structures were relaxed beforehand in our DFT code's r²SCAN. The runs have the one k-point (¼, ¼, 0), 0.2 eV of Gaussian smearing and no spin. The electron goes to the Fermi level, so the cell stays neutral. The hole's periodic images are removed by this study's own model of a Gaussian charge between grounded plates, with the oxide's calculated optical permittivity. The metal's electrons screen the hole, partly on its own atom, whose gain is counted in the bands within about 1 eV of the Fermi level. Holes are made only in the metal and within about 5.5 Å of it, since in so small a cell a further one and its images can pull the oxide's conduction band down to the Fermi level. The defect has the lowest form that a search found near its site, from starts that were built by rule or proposed by learned potentials. It's named as it was built, and its bonds show what it became. Only a few of the added and near atoms have a hole. Most near ones were picked for a bond to an added atom or for the largest change of their potential in our DFT code, so they aren't typical. The Fermi level sets its charge. Its own images are removed by that model too, with the static permittivity and a charge that is fitted to the far atoms' levels. Each binding energy is calculated as a difference from the same line in a gas. A shift uses no measured value. Against measurements, this study's HSE06 values (r²SCAN's at metals) were off on average by 0.32 eV (28.4%) in 55 shifts of atoms at interfaces or defects (with the right sign in 50 of the 51 of 0.3 eV or more), 0.33 eV (12.1%) in 16 shifts between layers (with the right sign in 16 of the 16 of 0.3 eV or more) and 0.42 eV (42% of a typical shift of 1 eV) in 38 lines counted from another element's or from a metal's Fermi level. Our marks are 25% with nine right signs in ten for each of the first two groups, and 0.5 eV for the third. By those, the first misses. Without GeO₂'s values, whose miss led us to change Ge's PAW file, the first group was 0.29 eV (26.6%) off, and the first misses. 49 more measured values have no calculated one. A measured peak's assignment to a bonding is itself often inferred, and some were measured on another shell, as Ga's and Ge's 3d. As a test of the frozen core, HSE06's shifts between gas molecules were set against all-electron ΔSCF in PySCF: Hf 4f was, on average over 3 shifts, 0.29 eV (21%) too large. Each value is one atom's, in one small model, and atoms of one bonding differ by a few tenths of an eV in a glass. The core is frozen but for the hole."], "members": [{"member": "a vacancy of O (built at O126), 2.0 Å into the monoclinic HfO₂(010) from the electrode's outer plane at interface 1: Hf136, 2.8 Å from the defect's centre, with bonds to six O and one N", "note": "In r²SCAN, LAK and PBEsol the hole on Hf136 in the clean stack takes much of an electron from the metal, so its line is a well-screened state's, up to about 1 eV under the poorly screened one.", "r²SCAN": -0.53, "LAK": -0.51, "PBEsol": -0.49}, {"member": "a vacancy of O (built at O271), 4.2 Å into the monoclinic HfO₂(010) from the electrode's outer plane at interface 2: Hf275, 3.2 Å from the defect's centre, with bonds to five O and one N", "note": "With the defect, Hf275 lies 1.8 Å from its own site in the clean stack. In r²SCAN, LAK and PBEsol the hole on Hf275 with the defect takes much of an electron from the metal, so its line is a well-screened state's, up to about 1 eV under the poorly screened one. In r²SCAN, LAK and PBEsol the hole on Hf275 in the clean stack takes much of an electron from the metal, so its line is a well-screened state's, up to about 1 eV under the poorly screened one.", "r²SCAN": -0.15, "LAK": -0.16, "PBEsol": -0.13}, {"member": "a vacancy of O (built at O269), 2.2 Å into the monoclinic HfO₂(010) from the electrode's outer plane at interface 2: Hf279, 2.3 Å from the defect's centre, with bonds to six O and one N", "note": "In r²SCAN, LAK and PBEsol the hole on Hf279 with the defect takes much of an electron from the metal, so its line is a well-screened state's, up to about 1 eV under the poorly screened one. In r²SCAN, LAK and PBEsol the hole on Hf279 in the clean stack takes much of an electron from the metal, so its line is a well-screened state's, up to about 1 eV under the poorly screened one.", "r²SCAN": -0.45, "LAK": -0.44, "PBEsol": -0.39}], "agreement": {"margin": 0.1, "all methods": {"on_each_member's_sign": {"agree": 3, "disagree": 0}, "on_each_pair's_order": {"agree": 2, "disagree": 0, "too_close_to_tell": 1}}, "LAK against r²SCAN": {"on_each_member's_sign": {"agree": 3, "disagree": 0}, "on_each_pair's_order": {"agree": 2, "disagree": 0, "too_close_to_tell": 1}, "mean_difference": 0.00667, "mean_absolute_difference_as_percent_of_the_mean_size": 3.5, "mean_absolute_difference_in_changes_between_members_as_percent_of_their_mean_size": 7.9}, "PBEsol against r²SCAN": {"on_each_member's_sign": {"agree": 3, "disagree": 0}, "on_each_pair's_order": {"agree": 2, "disagree": 0, "too_close_to_tell": 1}, "mean_difference": 0.04, "mean_absolute_difference_as_percent_of_the_mean_size": 10.6, "mean_absolute_difference_in_changes_between_members_as_percent_of_their_mean_size": 10.5}}}, {"quantity": "the change that the defect makes in an atom's O 1s binding energy, in eV", "methods_and_checks": ["XPS binding energies by ΔSCF in VASP 6.6.1, with plane waves to 420 eV and PAW potentials, in the meta-GGA r²SCAN, the meta-GGA LAK and the GGA PBEsol, each self-consistent. A binding energy is the total energy with one core electron taken from one atom, less the ground state's, with the atoms held. The valence electrons relax about the hole. The hole is spherical and has no spin, and the other core electrons are frozen, so there are no multiplets, spin–orbit splittings, satellites or widths. The structures were relaxed beforehand in our DFT code's r²SCAN. The runs have the one k-point (¼, ¼, 0), 0.2 eV of Gaussian smearing and no spin. The electron goes to the Fermi level, so the cell stays neutral. The hole's periodic images are removed by this study's own model of a Gaussian charge between grounded plates, with the oxide's calculated optical permittivity. The metal's electrons screen the hole, partly on its own atom, whose gain is counted in the bands within about 1 eV of the Fermi level. Holes are made only in the metal and within about 5.5 Å of it, since in so small a cell a further one and its images can pull the oxide's conduction band down to the Fermi level. The defect has the lowest form that a search found near its site, from starts that were built by rule or proposed by learned potentials. It's named as it was built, and its bonds show what it became. Only a few of the added and near atoms have a hole. Most near ones were picked for a bond to an added atom or for the largest change of their potential in our DFT code, so they aren't typical. The Fermi level sets its charge. Its own images are removed by that model too, with the static permittivity and a charge that is fitted to the far atoms' levels. Each binding energy is calculated as a difference from the same line in a gas, and put on an absolute scale by the measured O 1s at 539.9 eV in H₂O (as given in Huang, J. Chem. Theory Comput., 20, 7990, 2024). A shift uses no measured value. Against measurements, this study's HSE06 values (r²SCAN's at metals) were off on average by 0.32 eV (28.4%) in 55 shifts of atoms at interfaces or defects (with the right sign in 50 of the 51 of 0.3 eV or more), 0.33 eV (12.1%) in 16 shifts between layers (with the right sign in 16 of the 16 of 0.3 eV or more) and 0.42 eV (42% of a typical shift of 1 eV) in 38 lines counted from another element's or from a metal's Fermi level. Our marks are 25% with nine right signs in ten for each of the first two groups, and 0.5 eV for the third. By those, the first misses. Without GeO₂'s values, whose miss led us to change Ge's PAW file, the first group was 0.29 eV (26.6%) off, and the first misses. 49 more measured values have no calculated one. A measured peak's assignment to a bonding is itself often inferred, and some were measured on another shell, as Ga's and Ge's 3d. Of the shifts in the first two groups, O's 12 were 0.50 eV (32.1%) off. As a test of the frozen core, HSE06's shifts between gas molecules were set against all-electron ΔSCF in PySCF: O 1s was, on average over 15 shifts, 0.02 eV (1%) off. Each value is one atom's, in one small model, and atoms of one bonding differ by a few tenths of an eV in a glass. The core is frozen but for the hole."], "members": [{"member": "a vacancy of O (built at O126), 2.0 Å into the monoclinic HfO₂(010) from the electrode's outer plane at interface 1: O137, 2.0 Å from the defect's centre, with bonds to three Hf", "r²SCAN": 0.72, "LAK": 0.67, "PBEsol": 0.75}, {"member": "a vacancy of O (built at O148), 4.3 Å into the monoclinic HfO₂(010) from the electrode's outer plane at interface 1: O138, 3.1 Å from the defect's centre, with bonds to three Hf", "note": "With the defect, 4 bonds beyond the defect's own atoms have formed or broken, so the changes include a rearrangement of the stack.", "LAK": 0.69}, {"member": "a vacancy of O (built at O271), 4.2 Å into the monoclinic HfO₂(010) from the electrode's outer plane at interface 2: O283, 2.0 Å from the defect's centre, with bonds to two Hf and one Ti", "note": "With the defect, Hf275 lies 1.8 Å from its own site in the clean stack.", "r²SCAN": 0.23, "LAK": 0.23, "PBEsol": 0.19}, {"member": "a vacancy of O (built at O271), 4.2 Å into the monoclinic HfO₂(010) from the electrode's outer plane at interface 2: O284, 5.1 Å from the defect's centre, with bonds to three Hf and one Ti", "note": "With the defect, Hf275 lies 1.8 Å from its own site in the clean stack.", "r²SCAN": 0.85, "LAK": 0.84, "PBEsol": 0.82}, {"member": "a vacancy of O (built at O269), 2.2 Å into the monoclinic HfO₂(010) from the electrode's outer plane at interface 2: O281, 2.9 Å from the defect's centre, with bonds to three Hf and one Ti", "r²SCAN": -0.13, "LAK": -0.13, "PBEsol": -0.12}, {"member": "a vacancy of O (built at O269), 2.2 Å into the monoclinic HfO₂(010) from the electrode's outer plane at interface 2: O282, 2.7 Å from the defect's centre, with bonds to two Hf and one Ti", "r²SCAN": -0.04, "LAK": -0.05, "PBEsol": -0.02}], "agreement": {"margin": 0.1, "all methods": {"on_each_member's_sign": {"agree": 4, "disagree": 0, "too_close_to_tell": 1}, "on_each_pair's_order": {"agree": 8, "disagree": 0, "too_close_to_tell": 2}}, "r²SCAN against LAK": {"on_each_member's_sign": {"agree": 4, "disagree": 0, "too_close_to_tell": 1}, "on_each_pair's_order": {"agree": 9, "disagree": 0, "too_close_to_tell": 1}, "mean_difference": 0.014, "mean_absolute_difference_as_percent_of_the_mean_size": 3.6, "mean_absolute_difference_in_changes_between_members_as_percent_of_their_mean_size": 4.1}, "PBEsol against LAK": {"on_each_member's_sign": {"agree": 4, "disagree": 0, "too_close_to_tell": 1}, "on_each_pair's_order": {"agree": 8, "disagree": 0, "too_close_to_tell": 2}, "mean_difference": 0.012, "mean_absolute_difference_as_percent_of_the_mean_size": 9.4, "mean_absolute_difference_in_changes_between_members_as_percent_of_their_mean_size": 10.9}}}, {"quantity": "the change that the defect makes in an atom's Ti 2p binding energy, in eV", "methods_and_checks": ["XPS binding energies by ΔSCF in VASP 6.6.1, with plane waves to 420 eV and PAW potentials, in the meta-GGA r²SCAN, the meta-GGA LAK and the GGA PBEsol, each self-consistent. A binding energy is the total energy with one core electron taken from one atom, less the ground state's, with the atoms held. The valence electrons relax about the hole. The hole is spherical and has no spin, and the other core electrons are frozen, so there are no multiplets, spin–orbit splittings, satellites or widths. The structures were relaxed beforehand in our DFT code's r²SCAN. The runs have the one k-point (¼, ¼, 0), 0.2 eV of Gaussian smearing and no spin. The electron goes to the Fermi level, so the cell stays neutral. The hole's periodic images are removed by this study's own model of a Gaussian charge between grounded plates, with the oxide's calculated optical permittivity. The metal's electrons screen the hole, partly on its own atom, whose gain is counted in the bands within about 1 eV of the Fermi level. Holes are made only in the metal and within about 5.5 Å of it, since in so small a cell a further one and its images can pull the oxide's conduction band down to the Fermi level. The defect has the lowest form that a search found near its site, from starts that were built by rule or proposed by learned potentials. It's named as it was built, and its bonds show what it became. Only a few of the added and near atoms have a hole. Most near ones were picked for a bond to an added atom or for the largest change of their potential in our DFT code, so they aren't typical. The Fermi level sets its charge. Its own images are removed by that model too, with the static permittivity and a charge that is fitted to the far atoms' levels. Each binding energy is calculated as a difference from the same line in a gas, and put on an absolute scale by the measured Ti 2p₃/₂ at 465.4 eV in TiCl₄ (as given in Kahk, Faraday Discuss., 236, 364, 2022). A shift uses no measured value. Against measurements, this study's HSE06 values (r²SCAN's at metals) were off on average by 0.32 eV (28.4%) in 55 shifts of atoms at interfaces or defects (with the right sign in 50 of the 51 of 0.3 eV or more), 0.33 eV (12.1%) in 16 shifts between layers (with the right sign in 16 of the 16 of 0.3 eV or more) and 0.42 eV (42% of a typical shift of 1 eV) in 38 lines counted from another element's or from a metal's Fermi level. Our marks are 25% with nine right signs in ten for each of the first two groups, and 0.5 eV for the third. By those, the first misses. Without GeO₂'s values, whose miss led us to change Ge's PAW file, the first group was 0.29 eV (26.6%) off, and the first misses. 49 more measured values have no calculated one. A measured peak's assignment to a bonding is itself often inferred, and some were measured on another shell, as Ga's and Ge's 3d. As a test of the frozen core, HSE06's shifts between gas molecules were set against all-electron ΔSCF in PySCF: Ti 2p was, in one shift, 0.29 eV (7%) too large. Each value is one atom's, in one small model, and atoms of one bonding differ by a few tenths of an eV in a glass. The core is frozen but for the hole."], "members": [{"member": "a vacancy of O (built at O126), 2.0 Å into the monoclinic HfO₂(010) from the electrode's outer plane at interface 1: Ti105, 2.1 Å from the defect's centre, with bonds to five N", "r²SCAN": -0.32, "LAK": -0.3, "PBEsol": -0.34}, {"member": "a vacancy of O (built at O269), 2.2 Å into the monoclinic HfO₂(010) from the electrode's outer plane at interface 2: Ti16, 2.3 Å from the defect's centre, with bonds to five N", "r²SCAN": -0.18, "LAK": -0.16, "PBEsol": -0.19}], "agreement": {"margin": 0.1, "all methods": {"on_each_member's_sign": {"agree": 2, "disagree": 0}, "on_each_pair's_order": {"agree": 1, "disagree": 0}}, "LAK against r²SCAN": {"on_each_member's_sign": {"agree": 2, "disagree": 0}, "on_each_pair's_order": {"agree": 1, "disagree": 0}, "mean_difference": 0.02, "mean_absolute_difference_as_percent_of_the_mean_size": 8.0, "mean_absolute_difference_in_changes_between_members_as_percent_of_their_mean_size": 0.0}, "PBEsol against r²SCAN": {"on_each_member's_sign": {"agree": 2, "disagree": 0}, "on_each_pair's_order": {"agree": 1, "disagree": 0}, "mean_difference": -0.015, "mean_absolute_difference_as_percent_of_the_mean_size": 6.0, "mean_absolute_difference_in_changes_between_members_as_percent_of_their_mean_size": 7.1}}}]}